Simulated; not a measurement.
{"formula": "Mg2B24C", "space_group": "P-4n2", "property": "lattice thermal conductivity", "of": {"temperature_K": 300}, "method": {"name": "the phonons' Boltzmann equation with three-phonon, four-phonon and isotope scattering, and wave-like tunnelling between branches, on forces from r²SCAN", "program": "The DFT code, phono3py 4.13 and FourPhonon 1.3, with our own scripts for the force constants", "known_error": "In our test of r²SCAN near 300 K on 44 crystals that are bonded in three dimensions, it lay typically 13% above single crystals' measured values and 50% above polycrystals', and one in ten was off by a factor of 2."}, "notes": ["The crystal is taken as perfectly ordered, and any mixing of its elements on one kind of site, as in a solid solution, would usually lower the conductivity, and greatly if their masses differ widely.", "The conductivity is a mean over directions, for the perfect lattice as it is at 0 K, whether or not that survives to this temperature.", "The force constants were fitted to the forces in 36 randomly displaced supercells, with Born charges found by perturbation theory with r²SCAN.", "The strongest bonds set the cubic forces' share, which says little of a loosely held atom.", "The carriers' medians are weighted by the heat that each mode carries, and that of the free path needn't be the product of the other two. These medians follow whichever modes still carry the heat, so more scattering can raise them.", "Branches are counted from the lowest at each wavevector.", "The phonons' mesh has 63 wavevectors, and a listed mode's share of the heat is that of all its equivalent wavevectors together. The modes nearest Γ also stand for the longer waves that the mesh misses, so their shares, and those of the lowest frequencies, depend on the mesh.", "Tunnelling between branches is in the conductivity, and is left out of the shares of the heat and of the medians.", "The grains' walls are taken to scatter every phonon. The values by axis within one grain have the bulk crystal's tunnelling.", "An element's sites are numbered in the order in which the structure lists them.", "Wavevectors q are in the reciprocal axes of the conventional cell.", "The remaining notes are on the crystal's structure and ground state.", "The gap in r²SCAN is typically 20 to 30% too narrow, by our tests."], "structure": {"cell": {"a": 8.947, "c": 5.077}, "sites": [["Mg", "2a", 0, 0, 0], ["Mg", "2c", 0, 0.5, 0.25], ["B", "8i", 0.0778, 0.2407, 0.9153], ["B", "8i", 0.0797, 0.3252, 0.5985], ["B", "8i", 0.0926, 0.7692, 0.0874], ["B", "8i", 0.0985, 0.6938, 0.4164], ["B", "8i", 0.116, 0.1283, 0.6245], ["B", "8i", 0.2354, 0.2514, 0.4149], ["C", "2b", 0, 0, 0.5]], "relaxed_in": "r²SCAN", "starting_structure": "a calculated one from the Materials Project"}, "values": {"conductivity_W_per_m_K": 12, "conductivity_by_axis_W_per_m_K": {"a": 9.4, "b": 9.4, "c": 17}, "isotopically_pure_conductivity_W_per_m_K": 13, "conductivity_in_100_nm_grains_W_per_m_K": 7.5, "conductivity_by_axis_within_one_100_nm_grain_W_per_m_K": {"a": 6.1, "b": 6.1, "c": 10}, "frequency_below_which_heat_is_carried_in_100_nm_grains_cm-1": {"50%": 228, "90%": 438}, "percent_of_heat_by_the_lowest_three_branches_in_100_nm_grains": 32, "lattice_thermal_diffusivity_mm2_per_s": 4.7, "isochoric_heat_capacity_MJ_per_m3_K": 2.52, "heat_carriers": {"median_free_path_nm": 38, "median_speed_km_per_s": 6.4, "median_lifetime_ps": 6.5, "percent_of_heat_capacity_that_carries_half_the_heat": 0.53}, "frequency_below_which_heat_is_carried_cm-1": {"50%": 139, "90%": 359}, "percent_of_heat_by_frequency_cm-1": {"0 to 100": 9, "100 to 150": 41, "150 to 200": 8, "200 to 250": 12, "250 to 300": 14, "300 to 350": 3, "350 to 400": 3, "400 to 450": 2, "450 to 500": 2, "over 500": 4}, "percent_of_heat_by_branch": {"1": 20, "2": 15, "3": 18, "4": 1, "5": 2, "6": 2, "7 to 162": 42}, "modes_that_carry_the_most_heat": [{"branch": 3, "at": "q = (0, 0, 1/7)", "equivalent_wavevectors": 2, "frequency_cm-1": 126, "speed_km_per_s": 12, "lifetime_ps": 23, "percent_of_heat": 13.3}, {"branch": 1, "at": "q = (1/3, 0, 0)", "equivalent_wavevectors": 4, "frequency_cm-1": 101, "speed_km_per_s": 7.0, "lifetime_ps": 20, "percent_of_heat": 12.5}, {"branch": 2, "at": "q = (1/3, 0, 0)", "equivalent_wavevectors": 4, "frequency_cm-1": 102, "speed_km_per_s": 6.6, "lifetime_ps": 16, "percent_of_heat": 8.9}, {"branch": 2, "at": "q = (0, 0, 1/7)", "equivalent_wavevectors": 2, "frequency_cm-1": 79, "speed_km_per_s": 7.4, "lifetime_ps": 22, "percent_of_heat": 4.7}, {"branch": 1, "at": "q = (0, 0, 1/7)", "equivalent_wavevectors": 2, "frequency_cm-1": 79, "speed_km_per_s": 7.4, "lifetime_ps": 22, "percent_of_heat": 4.7}, {"branch": 8, "at": "q = (1/3, 0, 1/7)", "equivalent_wavevectors": 8, "frequency_cm-1": 205, "speed_km_per_s": 7.2, "lifetime_ps": 3.7, "percent_of_heat": 3.4}, {"branch": 9, "at": "q = (1/3, 1/3, 0)", "equivalent_wavevectors": 4, "frequency_cm-1": 236, "speed_km_per_s": 5.9, "lifetime_ps": 7.2, "percent_of_heat": 2.2}, {"branch": 7, "at": "q = (1/3, 1/3, 2/7)", "equivalent_wavevectors": 8, "frequency_cm-1": 228, "speed_km_per_s": 5.4, "lifetime_ps": 5.6, "percent_of_heat": 2.1}], "heat_capacity_weighted_anharmonic_linewidth_percent_of_frequency": 0.53, "cubic_forces_at_classical_thermal_displacements_percent_of_harmonic": 12, "four_phonon_percent_of_heat_carrying_phonons_scattering": 8, "tunnelling_percent_of_conductivity": 7}, "ground_state": {"method": "r²SCAN", "program": "dft", "energy_above_hull_meV_per_atom": 0, "magnetic_order": "none"}, "notes_on_the_results": {"notes": ["The conductivity would be 10% higher without four-phonon scattering, and unchanged in the relaxation-time approximation.", "Our own correction for the longest sound waves, which phono3py's mesh samples poorly, gives 20% of the conductivity.", "Tunnelling isn't calculated again for the mean values without four-phonon scattering, with one isotope of each element and in grains, but is held at 0.88 W/(m K).", "By the fitted force constants, the lowest optical mode at Γ is 141 cm⁻¹, moving the atoms mostly perpendicular to c, with 89% of its kinetic energy on Mg (88% on Mg2) and 11% on B; and the lowest mode of the waves that double the cell, at Z, is 116 cm⁻¹, moving the atoms mostly perpendicular to c, with 88% of its kinetic energy on Mg (87% on Mg2) and 12% on B.", "A separate calculation of its harmonic spectrum, by frozen waves, found no imaginary mode at its own wavevectors."]}, "run_times": {"this_property": ["Drawing of randomly displaced supercells: 6 s on 4 vCPUs (AMD EPYC).", "r²SCAN single point, 40 runs: from 14 s (162 atoms, 2×2×2 k-mesh) to 78 s (270 atoms, 9 k-points) on 16 vCPUs (AMD EPYC), summing to 23 min.", "r²SCAN DFPT permittivity and Born charges with their ground state (54 atoms, 54 k-points, further k-points of its own for the field's response): 35 s on 16 vCPUs (AMD EPYC).", "phono3py and FourPhonon, phonon Boltzmann transport with three-phonon scattering and randomly sampled four-phonon processes, after a fit of force constants to given forces (54 atoms, 63 three-phonon q-points): 8.3 min on 16 vCPUs (AMD EPYC).", "Together these used 8.4 vCPU-hours."]}}